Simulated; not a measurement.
{"step": "SiCH3* + H* → CH4* + Si*", "face": "MnP-type RhSi(011)", "about": "Part of a network of reactions for the thermal atomic layer deposition of RhSi on itself. The slab was cut from the crystal at rev-vdW-DF2's lattice (a = 5.570, b = 3.107, c = 6.393 Å), and is 7.0 Å thick, with its lowest 50% of atoms held and Si outermost. In rev-vdW-DF2 it had the lowest surface energy of 38 endings of 9 low-index faces that aren't polar, each in its smallest cell, at chemical potentials midway between those of the film's equilibria with its two neighbouring solids. In rev-vdW-DF2's tests of this slab with Cl, CO and an adatom, a finer k-mesh than the energies' moved an energy of adsorption by up to 0.02 eV (1.2%), and more held layers by 0.05 eV (3.8%), where the percentages are of those energies' mean size. The film is taken to be this form of the crystal, though it may grow in another, or be amorphous.", "method": "Plane-wave PAW DFT in our DFT code. rev-vdW-DF2 made the structures and vibrations, from starts that learned potentials proposed, and r²SCAN+rVV10, optB88-vdW and RPBE are single points on those structures. optB88-vdW is close kin to rev-vdW-DF2, so their agreement shows little, and RPBE has no dispersion, so it binds large fragments too weakly. A star marks what is adsorbed. Each fragment is alone in its cell on a clean face, where a film that grows is crowded and rough. Energies are electronic, with no zero-point energy unless they say so. The slab is Rh48Si48, with its lowest 48 atoms held, in a cell of 1.58 nm² by 25 Å, with a dipole correction. Its k-mesh is 2×2 shifted for structures and 2×2 shifted for energies, which are extrapolated from a Gaussian smearing of 0.2 eV. Each energy had a search for lower electronic states. rev-vdW-DF2's also tested for a magnet, and the other methods have spin only where it found one. Wavenumbers are with the slab held still, so by the reduced mass the stretch of a bond to one of its atoms is too low, by up to about half where that atom is much the lighter. Reactants and products are each at their lowest found, and apart, from runs that aren't among those timed here. Atoms count as bonded within 1.22 times the sum of their covalent radii plus 0.1 Å, and hollows of different stacking aren't told apart.", "search": "The learned potential PET-MAD began 18 scans and 40 guesses with the bonds half made, and refined the lowest, which it also tried at 24 other places. Another learned potential climbed from 32 copies of the lowest tops. DFT tried 3 of the lowest paths, and a lower one may exist. Moves between sites and conformers are taken to be faster than the step. One calculator jumped between all these structures, which is the likely cause of any warning on its trajectory's energy.", "known_errors": ["Against 15 barriers of small molecules on Ru, Rh, Ir and NiAl, derived from measurements (three are those of functionals that match molecular beams, one of them RPBE), the mean absolute error was 0.41 eV (46% of the mean size) in rev-vdW-DF2, 0.50 (55%) in r²SCAN+rVV10, 0.35 (39%) in optB88-vdW and 0.16 (18%) in RPBE. On average rev-vdW-DF2 put the 7 from the gas 0.56 eV (77%) too low, the 5 splittings on the surface 0.29 eV (31%) too low and the 3 recombinations 0.28 eV (22%) too high. In rev-vdW-DF2, 29 differences between them of over 0.2 eV (0.87 on average) were 58% off, and 86% had the right sign. So rev-vdW-DF2 missed our pass mark (0.2 eV and 25%, with differences under 50% off and 85% right in sign). RPBE met it. Trends between faces are barely tested. No measured case had a halogen, a precursor or a large ligand, or was on Mo or a silicide.", "A random 162 steps were searched again on PET-MAD alone, about three times as hard and from another seed. In rev-vdW-DF2 its top was over 0.1 eV lower (about 14% of a typical barrier) in 24, and that much higher in 11. Only 10 of the lower ones were converged saddles that lead to the products, and those were at most 0.5 eV lower.", "As a test of the program alone, VASP made r²SCAN+rVV10 single points on the same structures for 1099 steps of smaller fragments without spin. Its barriers differed from our DFT code's by a mean 0.004 eV (0.6% of their mean size), and by at most 0.03."], "outcome": "The top is a saddle that was converged on DFT's forces, with a negative curvature along its mode. DFT relaxations from its two sides gave the structures before and after it. Those could stop at 0.05 eV/Å, so either may be a shelf and no true minimum.", "top_above_the_reactants_eV": {"rev-vdW-DF2": 1.74, "r²SCAN+rVV10": 1.91, "optB88-vdW": 1.82, "RPBE": 1.93, "range": "0.19 eV, 10% of their mean size (0.17 eV without RPBE)"}, "reaction_energy_eV": {"rev-vdW-DF2": 0.1, "r²SCAN+rVV10": 0.25, "optB88-vdW": 0.07, "RPBE": 0.03, "range": "0.22 eV, 196% of their mean size (0.18 eV without RPBE)", "signs": "too near zero to tell"}, "rates": {"about": "By transition-state theory, at kT/h over the highest in free energy of the top and the two sides, with no tunnelling, diffusion or count of equivalent paths. Where two fragments meet, a constant is per site, and is to be multiplied by both coverages. The adsorbate's atoms vibrate harmonically on a rigid slab, with imaginary modes and those under 50 cm⁻¹ raised to that, which understates the entropy of what is loosely bound.", "°C": [200, 300, 400], "forward": {"rev-vdW-DF2_zero_point_change_to_the_top_eV": -0.06, "rev-vdW-DF2_prefactor_over_the_top_at_300_°C_per_s": "3.8e+12", "log10_rate_constant_per_s": {"rev-vdW-DF2": [-5.4, -2.2, 0.0], "r²SCAN+rVV10": [-7.2, -3.7, -1.3], "optB88-vdW": [-6.2, -2.9, -0.5], "RPBE": [-7.4, -3.9, -1.4], "range": [2.0, 1.7, 1.4], "range_without_RPBE": [1.8, 1.5, 1.3]}}, "backward": {"rev-vdW-DF2_zero_point_change_to_the_top_eV": -0.11, "rev-vdW-DF2_prefactor_over_the_top_at_300_°C_per_s": "2.3e+10", "log10_rate_constant_per_s": {"rev-vdW-DF2": [-5.9, -3.1, -1.2], "r²SCAN+rVV10": [-6.1, -3.3, -1.3], "optB88-vdW": [-7.0, -4.1, -1.9], "RPBE": [-8.6, -5.3, -3.0], "range": [2.7, 2.2, 1.8], "range_without_RPBE": [1.1, 1.0, 0.7]}}}, "in_rev-vdW-DF2": {"apart": {"SiCH3*": "Si to 4 Rh and 2 Si", "H*": "H to 1 Si", "CH4*": "no bond to the slab", "Si*": "Si to 4 Rh and 2 Si"}, "along_the_path": {"before": {"eV_against_the_top_on_the_structures_mesh": -0.9, "parting_C1–Si5_Å": 1.9, "forming_C1–H6_Å": 2.61, "bonded": "Si to 2 Rh and 2 Si; H to 1 Rh"}, "top": {"eV_against_the_top_on_the_structures_mesh": 0.0, "parting_C1–Si5_Å": 2.17, "forming_C1–H6_Å": 1.45, "bonded": "Si to 2 Rh and 2 Si; H to 1 Rh"}, "after": {"eV_against_the_top_on_the_structures_mesh": -1.62, "parting_C1–Si5_Å": 5.0, "forming_C1–H6_Å": 1.1, "bonded": "Si to 4 Rh and 2 Si"}}, "at_the_top": {"bonds_to_the_slab_Å": {"Si5–Rh(s)": [2.43, 2.53], "Si5–Si(s)": [2.44, 2.89], "H6–Rh(s)": [1.95]}, "own_bonds_Å": {"C1–H2": 1.1, "C1–H3": 1.1, "C1–H4": 1.1, "C1–Si5": 2.17, "Si5–H6": 1.74}, "bader_charge_e": 0.37, "bader_charges_e": {"C1": -0.41, "H2": 0.04, "H3": 0.05, "H4": 0.04, "Si5": 0.68, "H6": -0.03}, "work_function_eV": {"clean": 4.84, "with_it": 4.53}, "d_band_centre_of_the_bonded_atoms_when_clean_eV": -2.07, "largest_move_of_a_slab_atom_Å": 0.25, "wavenumbers_cm-1": "1116i 86 119 135 209 250 270 469 535 841 962 1145 1374 1382 1510 2912 2982 3043", "structure_Å": "C1 0.00 0.00 2.56; H2 0.40 1.01 2.34; H3 -0.78 0.12 3.32; H4 0.80 -0.66 2.93; Si5 -1.33 -1.13 1.27; H6 0.13 -0.20 1.13; Si(s) -1.91 -1.93 -1.45; Rh(s) 0.12 -0.71 -0.75; Rh(s) -2.50 0.24 -0.37; Si(s) -0.19 -3.02 0.24"}}, "run_times": ["a search for a fragment's poses with the learned potential PET-MAD (101 atoms): 225 s on 16 vCPUs (AMD EPYC).", "a search for a step's saddles with the learned potential PET-MAD (102 atoms): 1,735 s on 16 vCPUs (AMD EPYC).", "rev-vdW-DF2 search for a saddle and its ends in our DFT code, with the learned potential PET-MAD choosing the steps (102 atoms): 1,224 s on 16 vCPUs (AMD EPYC).", "rev-vdW-DF2 relaxation of a slab in our DFT code (96 atoms): 34 s on 16 vCPUs (AMD EPYC).", "rev-vdW-DF2 single point on a slab in our DFT code, with a search for lower electronic states, 3 runs (96 to 102 atoms): 30 to 239 s each on 16 vCPUs (AMD EPYC).", "r²SCAN+rVV10 single point on a slab in our DFT code, with a search for lower electronic states, 2 runs (96 to 102 atoms): 133 to 138 s each on 16 vCPUs (AMD EPYC).", "optB88-vdW single point on a slab in our DFT code, with a search for lower electronic states, 2 runs (96 to 102 atoms): 26 to 50 s each on 16 vCPUs (AMD EPYC).", "RPBE single point on a slab in our DFT code, with a search for lower electronic states, 2 runs (96 to 102 atoms): 19 to 33 s each on 16 vCPUs (AMD EPYC).", "searches for saddles and their ends with a learned potential, and not DFT (102 atoms): 22 s on one shared H100.", "rev-vdW-DF2 force constants of an adsorbate by finite differences in our DFT code (102 atoms): 710 s on 16 vCPUs (AMD EPYC)."]}